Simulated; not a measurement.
{"series": "Co on Zn's site in different crystals", "what_changes": "the host, in order of its band gap", "about": "These values are gathered from the members' own records, and the series may have further members that aren't given here. A pair of members is compared in the methods that have both. The methods disagree on it if two put it in opposite orders, each by more than any stated margin, and it's otherwise too close to tell if one is within that margin. Signs are counted likewise. A percentage is null where the mean size is within the margin. Agreement between methods doesn't show that they're right.", "quantities": [{"quantity": "the donor level, at which it stops being positive, in eV below the conduction-band bottom", "methods_and_checks": ["Each member is one guest atom in a supercell at one k-point, corrected for the cell's size, and usually by a larger cell in r²SCAN, which in narrow gaps has four. With VASP its structures were searched for in PBEsol and relaxed in r²SCAN, with rVV10 where that is named. The hybrids HSE06 and DD-RSH-CAM, in our DFT code, start mainly from those and from each other's, and r²SCAN's levels are set against HSE06's band edges, so the three aren't independent. Spin–orbit coupling is left out. Where an element has several sites, members may be on different ones. A value that isn't settled is left out, and the members' own records have further doubts. On 104 measured levels r²SCAN was 14% of the gap off on average, which passed our mark. It missed on 3d metals on a site and in Ge. On 105 measured levels HSE06 was 13% of the gap off on average, which passed our mark. It missed on 3d metals on a site, on interstitials and in Ge. On 98 measured levels DD-RSH-CAM was 16% of the gap off on average, which passed our mark. It missed on 3d metals on a site, on interstitials, in Ge, on single acceptors, on interstitial hydrogen and on 3d metals. The tests of the method as it's run here weren't blind: the calculation, and our rules for which values count, were refined after results on those cases had been seen, though nothing was fitted to them. In earlier blind tests against measurement, all three passed our mark on hydrogen and missed it on single donors, and r²SCAN passed it on 3d metals and missed it on single acceptors. A level in the gap is never negative, so the tally of signs says nothing here."], "members": [{"member": "ZnO (P6_3mc)", "r²SCAN": 1.11, "HSE06": 1.45, "DD-RSH-CAM": 1.89}, {"member": "ZnInGaO4 (R3m)", "r²SCAN": 1.05, "HSE06": 1.42, "DD-RSH-CAM": 1.86}, {"member": "ZnTe (F-43m)", "note": "None was found in each method."}, {"member": "ZnSe (F-43m)", "note": "None was found in HSE06 and DD-RSH-CAM. None is counted, though there may be one, in r²SCAN."}, {"member": "MgZn7Se8 (F-43m)", "note": "None was found in each method."}, {"member": "MgZn3Se4 (P-43m)", "note": "None was found in HSE06 and DD-RSH-CAM. It has no larger supercell.", "r²SCAN": 2.58}, {"member": "Zn4SeS3 (P-43m)", "note": "None was found in HSE06 and DD-RSH-CAM. It has no larger supercell.", "r²SCAN": 3.0}, {"member": "MgZnSe2 (P-4m2)", "note": "None was found in HSE06 and DD-RSH-CAM.", "r²SCAN+rVV10": 2.72}, {"member": "MgZnO2 (Pmc2_1)", "note": "It has no larger supercell.", "r²SCAN": 2.0, "HSE06": 2.3, "DD-RSH-CAM": 2.98}, {"member": "ZnS (F-43m)", "note": "None was found in HSE06 and DD-RSH-CAM. None is counted, though there may be one, in r²SCAN."}], "agreement": {"margin": 0.05, "all methods": {"on_each_member's_sign": {"agree": 3, "disagree": 0}, "on_each_pair's_order": {"agree": 2, "disagree": 0, "too_close_to_tell": 1}}, "HSE06 against r²SCAN": {"on_each_member's_sign": {"agree": 3, "disagree": 0}, "on_each_pair's_order": {"agree": 2, "disagree": 0, "too_close_to_tell": 1}, "mean_difference": 0.337, "mean_absolute_difference_as_percent_of_the_mean_size": 24.3, "mean_absolute_difference_in_changes_between_members_as_percent_of_their_mean_size": 7.4}, "DD-RSH-CAM against r²SCAN": {"on_each_member's_sign": {"agree": 3, "disagree": 0}, "on_each_pair's_order": {"agree": 2, "disagree": 0, "too_close_to_tell": 1}, "mean_difference": 0.857, "mean_absolute_difference_as_percent_of_the_mean_size": 61.8, "mean_absolute_difference_in_changes_between_members_as_percent_of_their_mean_size": 21.1}}}, {"quantity": "the acceptor level, at which it turns negative, in eV above the valence-band top", "methods_and_checks": ["Each member is one guest atom in a supercell at one k-point, corrected for the cell's size, and usually by a larger cell in r²SCAN, which in narrow gaps has four. With VASP its structures were searched for in PBEsol and relaxed in r²SCAN, with rVV10 where that is named. The hybrids HSE06 and DD-RSH-CAM, in our DFT code, start mainly from those and from each other's, and r²SCAN's levels are set against HSE06's band edges, so the three aren't independent. Spin–orbit coupling is left out. Where an element has several sites, members may be on different ones. A value that isn't settled is left out, and the members' own records have further doubts. On 104 measured levels r²SCAN was 14% of the gap off on average, which passed our mark. It missed on 3d metals on a site and in Ge. On 105 measured levels HSE06 was 13% of the gap off on average, which passed our mark. It missed on 3d metals on a site, on interstitials and in Ge. On 98 measured levels DD-RSH-CAM was 16% of the gap off on average, which passed our mark. It missed on 3d metals on a site, on interstitials, in Ge, on single acceptors, on interstitial hydrogen and on 3d metals. The tests of the method as it's run here weren't blind: the calculation, and our rules for which values count, were refined after results on those cases had been seen, though nothing was fitted to them. In earlier blind tests against measurement, all three passed our mark on hydrogen and missed it on single donors, and r²SCAN passed it on 3d metals and missed it on single acceptors. A level in the gap is never negative, so the tally of signs says nothing here."], "members": [{"member": "ZnO (P6_3mc)", "note": "None was found in HSE06. None is counted, though there may be one, in r²SCAN and DD-RSH-CAM."}, {"member": "ZnInGaO4 (R3m)", "note": "None was found in r²SCAN and HSE06. None is counted, though there may be one, in DD-RSH-CAM."}, {"member": "ZnTe (F-43m)", "r²SCAN+rVV10": 1.42, "HSE06": 1.57, "DD-RSH-CAM": 2.79}, {"member": "ZnSe (F-43m)", "note": "None was found in HSE06 and DD-RSH-CAM.", "r²SCAN": 2.23}, {"member": "MgZn7Se8 (F-43m)", "note": "None was found in HSE06 and DD-RSH-CAM.", "r²SCAN": 2.3}, {"member": "MgZn3Se4 (P-43m)", "note": "None was found in HSE06 and DD-RSH-CAM. It has no larger supercell.", "r²SCAN": 2.47}, {"member": "Zn4SeS3 (P-43m)", "note": "None was found in DD-RSH-CAM. It has no larger supercell.", "r²SCAN": 2.53, "HSE06": 2.82}, {"member": "MgZnSe2 (P-4m2)", "note": "None was found in DD-RSH-CAM.", "r²SCAN+rVV10": 2.67, "HSE06": 2.9}, {"member": "MgZnO2 (Pmc2_1)", "note": "None is counted, though there may be one, in each method. It has no larger supercell."}, {"member": "ZnS (F-43m)", "note": "None was found in DD-RSH-CAM.", "r²SCAN": 2.74, "HSE06": 3.03}], "agreement": {"margin": 0.05, "all methods": {"on_each_member's_sign": {"agree": 4, "disagree": 0}, "on_each_pair's_order": {"agree": 2, "disagree": 0}}, "HSE06 against r²SCAN": {"on_each_member's_sign": {"agree": 2, "disagree": 0}, "on_each_pair's_order": {"agree": 1, "disagree": 0}, "mean_difference": 0.29, "mean_absolute_difference_as_percent_of_the_mean_size": 11.0, "mean_absolute_difference_in_changes_between_members_as_percent_of_their_mean_size": 0.0}}}, {"quantity": "formation energy from the elements at 0 K, with the Fermi level in mid-gap, in eV", "methods_and_checks": ["The guest comes from its element at 0 K, and any atom that it replaces returns to its own, so no compound limits their chemical potentials. The Fermi level is in the middle of HSE06's gap, and each method has its own lowest charge there. The elements have r²SCAN's structures and magnetic orders in each method, but for weak moments and moves worth under 0.05 eV, and any change that r²SCAN found in a larger supercell is added in each. Unless it's noted otherwise, the r²SCAN and rev-vdW-DF2 values are VASP's, shifted by our DFT code's difference from it on single points in r²SCAN. The HSE06 value comes from the same code and supercells as its levels, with no dispersion forces. The rev-vdW-DF2 value comes from single points in VASP on r²SCAN's structures and spins, at each charge within 0.5 eV of the lowest in r²SCAN. HSE06's and rev-vdW-DF2's formation energies haven't been checked against measurements."], "members": [{"member": "ZnO (P6_3mc)", "note": "The charge in mid-gap is +1 in r²SCAN, 0 in HSE06, +1 in rev-vdW-DF2. HSE06's value rests on elemental Co, and a hybrid is poorly suited to a magnetic metal.", "r²SCAN": 0.88, "HSE06": 0.01, "rev-vdW-DF2": 1.38}, {"member": "ZnInGaO4 (R3m)", "note": "HSE06's value rests on elemental Co, and a hybrid is poorly suited to a magnetic metal.", "r²SCAN": 0.49, "HSE06": -0.19, "rev-vdW-DF2": 1.04}, {"member": "ZnTe (F-43m)", "note": "HSE06's value rests on elemental Co, and a hybrid is poorly suited to a magnetic metal.", "r²SCAN+rVV10": 1.14, "HSE06": 0.28, "rev-vdW-DF2": 1.55}, {"member": "ZnSe (F-43m)", "note": "HSE06's value rests on elemental Co, and a hybrid is poorly suited to a magnetic metal.", "r²SCAN": 1.09, "HSE06": 0.18, "rev-vdW-DF2": 1.62}, {"member": "MgZn7Se8 (F-43m)", "note": "HSE06's value rests on elemental Co, and a hybrid is poorly suited to a magnetic metal.", "r²SCAN": 1.12, "HSE06": 0.2, "rev-vdW-DF2": 1.67}, {"member": "MgZn3Se4 (P-43m)", "note": "HSE06's value rests on elemental Co, and a hybrid is poorly suited to a magnetic metal. It has no larger supercell.", "r²SCAN": 1.15, "HSE06": 0.22, "rev-vdW-DF2": 1.73}, {"member": "Zn4SeS3 (P-43m)", "note": "HSE06's value rests on elemental Co, and a hybrid is poorly suited to a magnetic metal. It has no larger supercell.", "r²SCAN": 1.04, "HSE06": 0.12, "rev-vdW-DF2": 1.6}, {"member": "MgZnSe2 (P-4m2)", "note": "HSE06's value rests on elemental Co, and a hybrid is poorly suited to a magnetic metal.", "r²SCAN+rVV10": 1.2, "HSE06": 0.22, "rev-vdW-DF2": 1.74}, {"member": "MgZnO2 (Pmc2_1)", "note": "The charge in mid-gap is 0 in r²SCAN, 0 in HSE06, +1 in rev-vdW-DF2. HSE06's value rests on elemental Co, and a hybrid is poorly suited to a magnetic metal. It has no larger supercell.", "r²SCAN": 1.11, "HSE06": 0.03, "rev-vdW-DF2": 1.7}, {"member": "ZnS (F-43m)", "note": "HSE06's value rests on elemental Co, and a hybrid is poorly suited to a magnetic metal.", "r²SCAN": 0.99, "HSE06": 0.08, "rev-vdW-DF2": 1.54}], "agreement": {"margin": 0.1, "all methods": {"on_each_member's_sign": {"agree": 6, "disagree": 1, "too_close_to_tell": 3}, "on_each_pair's_order": {"agree": 18, "disagree": 1, "too_close_to_tell": 26}}, "rev-vdW-DF2 against HSE06": {"on_each_member's_sign": {"agree": 6, "disagree": 1, "too_close_to_tell": 3}, "on_each_pair's_order": {"agree": 18, "disagree": 1, "too_close_to_tell": 26}, "mean_difference": 1.44, "mean_absolute_difference_as_percent_of_the_mean_size": 942.5, "mean_absolute_difference_in_changes_between_members_as_percent_of_their_mean_size": 92.5}, "r²SCAN against HSE06": {"on_each_member's_sign": {"agree": 4, "disagree": 1, "too_close_to_tell": 3}, "on_each_pair's_order": {"agree": 13, "disagree": 0, "too_close_to_tell": 15}, "mean_difference": 0.903, "mean_absolute_difference_as_percent_of_the_mean_size": 701.0, "mean_absolute_difference_in_changes_between_members_as_percent_of_their_mean_size": 72.9}, "r²SCAN+rVV10 against HSE06": {"on_each_member's_sign": {"agree": 2, "disagree": 0}, "on_each_pair's_order": {"agree": 0, "disagree": 0, "too_close_to_tell": 1}, "mean_difference": 0.92, "mean_absolute_difference_as_percent_of_the_mean_size": 368.0, "mean_absolute_difference_in_changes_between_members_as_percent_of_their_mean_size": null}}}]}